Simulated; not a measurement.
{"formula": "LaRhAsF", "space_group": "P4/nmm", "property": "optical response and colour of a metal", "method": {"name": "r²SCAN", "program": "dft", "known_error": "In our tests on 21 metals, its reflectance near 633 nm missed the measured one by 4 percentage points in the median, but by 19 to 28 in copper, TiN and AuAl₂, and in an earlier test by 38 in VN."}, "notes": ["The spectrum is that of independent particles, without local fields or spin–orbit coupling. The free electrons' damping isn't calculated, but taken as 0.1 eV. The transitions between bands are smeared by 0.1 eV, and their lifetimes, which would smooth peaks and dips, are left out.", "A reflectance is a flat surface's at normal incidence, and the colour is that of its mirror reflection in daylight. They and ε are means over polarisations. The film is free-standing and has that mean ε, and the sunlight is AM1.5G. The sphere is far smaller than the wavelength, and a value for a range is a mean over photon energy.", "r²SCAN misplaces the f levels of La, so the transitions from or to them are unreliable.", "The lowest plasmon is taken as the first energy at which ε₁ rises through zero with an ε₂ under 2, or under 5 if that zero is sharp. The strongest peak of energy loss can lie far higher. Over 8 eV ε₁ often grazes zero, so the plasmon can be many eV wide, and another zero could have counted. Its energy hasn't been tested against measurement."], "values": {"unscreened_plasma_energy_of_free_electrons_eV": 1.88, "least_unscreened_plasma_energy_over_polarisations_eV": 0.99, "polarisation_of_plasmon_and_onset": "across c", "lowest_plasmon_eV": 13.81, "interband_onset_eV": null, "reflectance_percent": {"450 nm": 50, "550 nm": 42, "633 nm": 45, "650 nm": 45}, "permittivity_at_633_nm": {"ε1": 8.4, "ε2": 13}, "interband_ε2": {"0.5 eV": 33, "0.75 eV": 22, "1 eV": 9.7, "1.25 eV": 7.7, "1.5 eV": 8.0, "2 eV": 13, "3 eV": 7.3, "5 eV": 4.7}, "colour_CIELAB": {"L*": 72, "a*": 3, "b*": -6, "C*": 7}, "sunlight_absorbed_by_an_opaque_piece_percent": 57, "daylight_through_a_10_nm_film_percent": 30, "width_of_hyperbolic_range_eV": 0.0, "absorption_of_a_small_sphere_in_water_um2_per_um3": {"400 to 700 nm": 15, "700 to 1350 nm": 5.5}, "mean_interband_ε2_from_800_to_2500_nm": 14}, "structure": {"origin_choice": 2, "cell": {"a": 4.034, "c": 8.736}, "sites": [["La", "2c", 0.25, 0.25, 0.3141], ["Rh", "2a", 0.75, 0.25, 0], ["As", "2c", 0.25, 0.25, 0.8348], ["F", "2b", 0.75, 0.25, 0.5]], "relaxed_in": "r²SCAN", "starting_structure": "a calculated one from the Alexandria database"}, "ground_state": {"method": "r²SCAN", "program": "dft", "energy_above_hull_meV_per_atom": 52, "magnetic_order": "none"}, "notes_on_the_results": {"notes": ["The free electrons' plasma energy is 1.88 eV (2.2 across c and 1.0 along c). The plasmon is given for light polarised across c, where the crystal conducts best. That polarisation's ε₁ first rises through zero at 1.12 eV, but with an ε₂ of 10 that is too damped to count as a plasmon. The lowest zero that is sharp, or has little loss, is the plasmon at 13.81 eV. By axis, the lowest plasmons are: none under 8 eV (a zero at 1.12 eV is too damped) across c and 6.96 eV (a zero at 0.24 eV is too damped) along c.", "Up to 8 eV, the mean ε₂ of the transitions between bands has local peaks of 19 at 2.6 eV, 8.1 at 4.4 eV and 5.5 at 6.0 eV. For light polarised across c, the ε₂ of the transitions between bands is already over 1 at 0.3 eV, the lowest energy that is looked at, so no onset is given. A clear window, in which it stays under 1 just above the plasmon, is looked for only where the plasmon lies under 5 eV.", "At 633 nm, depending on the polarisation, it reflects 47% across c and 41% along c, a contrast of 6 points.", "Between 0.5 and 5 eV, a small sphere of it in water absorbs with its most prominent peak at 4.76 eV, where its cross-section for each volume is 67 μm² per μm³ and ε is −0.05 + 3.9i for the polarisation that absorbs most. The sphere's plasmon needs ε₁ near −3.5 and a small ε₂.", "From 3.39 eV to 4.46 eV, ε₁ is negative for one polarisation and positive for another, and that is the widest of several such stretches. But to count as hyperbolic it has to be larger in size than ε₂ in both, and no such range is 0.05 eV wide. Within that stretch it comes nearest at 4.00 eV, where ε is −2.2 + 5.5i across c and 9.8 + 8.7i along c."]}, "run_times": {"this_property": ["r²SCAN single point with independent-particle optics (8 atoms, 432 k-points, 129 bands, k·p interpolation between the k-points): 93 s on 4 vCPUs (AMD EPYC)."]}}